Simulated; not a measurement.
{"formula": "Tl4SnSe4", "space_group": "P2_1/c", "property": "band gap", "method": {"name": "HSE06, without phonons or spin–orbit coupling, but for the values that name the coupling", "program": "dft", "known_error": "In our tests on 150 semiconductors to which it gave 1 to 4 eV, HSE06 missed the measured gap by 0.3 eV on average, and was up to about 1 eV too narrow in ionic ones."}, "notes": ["HSE06's band edges were sought on its k-mesh, at points where the ground state's bands lie at or near their edges, and where its own levels pointed to a narrower gap. So a place that symmetry doesn't fix is usually taken from those bands, and is only rough.", "The change that spin–orbit coupling makes to the gap is from HSE06 made self-consistent with it.", "In our tests on 16 gaps under 4 eV, HSE06 with the coupling was 0.2 eV narrower than measured on average, and it can be 1 eV narrower in an ionic crystal.", "Coordinates of k are in the reciprocal axes of the conventional cell."], "caution": "The crystal's structure or ground state is in some doubt; see the notes after the results.", "values": {"band_gap_eV": 1.65, "gap_type": "indirect", "valence_top_at": "near k = (0.23, 0.23, −0.03)", "conduction_bottom_at": "near k = (0.09, 0, −0.15)", "least_direct_gap_eV": 1.71, "least_direct_gap_at": "Γ", "band_gap_with_spin_orbit_eV": 1.53, "least_direct_gap_with_spin_orbit_eV": 1.62}, "measured": ["Measured: band gap 1.5 eV."], "structure": {"cell": {"a": 8.476, "b": 8.413, "c": 15.85, "beta": 102.65}, "sites": [["Tl", "4e", 0.0332, 0.0235, 0.1227], ["Tl", "4e", 0.2051, 0.1042, 0.6344], ["Tl", "4e", 0.3902, 0.6728, 0.6154], ["Tl", "4e", 0.3995, 0.7013, 0.3658], ["Sn", "4e", 0.2035, 0.1156, 0.3784], ["Se", "4e", 0.0672, 0.6885, 0.2195], ["Se", "4e", 0.1736, 0.6263, 0.97], ["Se", "4e", 0.297, 0.1401, 0.9693], ["Se", "4e", 0.4094, 0.056, 0.2876]], "relaxed_in": "r²SCAN+rVV10", "starting_structure": "a calculated one from the Materials Cloud three-dimensional crystals database, as copied in the data set Massive Atomic Diversity"}, "ground_state": {"method": "r²SCAN+rVV10", "program": "dft", "energy_above_hull_meV_per_atom": 0, "band_gap_eV": 1.35, "band_gap_with_spin_orbit_eV": 1.27, "magnetic_order": "none"}, "notes_on_the_results": {"notes": ["At their nearest, the two edges' k-points lie 0.21 Å⁻¹ apart.", "The remaining notes are on the crystal's structure and ground state.", "Learned potentials relaxed some other structures of this formula and put them higher, and DFT didn't calculate them, so one may still be lower."]}, "run_times": {"this_property": ["HSE06 single point with band energies, 2 runs (36 atoms): 1.9 min (4 k-points, bands at 3 k-points) and 2.5 min (9 k-points, bands at 11 k-points) on 32 vCPUs (Intel Xeon).", "HSE06+SOC single point with band energies (36 atoms, 4 k-points, bands at 3 k-points): 14 min on 32 vCPUs (Intel Xeon).", "Together these used 9.7 vCPU-hours."]}}